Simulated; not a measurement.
{"material": "amorphous Si₅₈Al₁₅B₁₄Sr₁₃ oxynitride with 36% N", "nominal_atomic_percent": {"Al": 6.09, "B": 5.69, "N": 21.38, "O": 38.0, "Si": 23.56, "Sr": 5.28}, "how_its_cells_were_made": "The learned potential PET-MAD-S 1.6 cooled 6 melts of about 100 atoms (starting temperature 3900 to 4400 K) at 110 to 120 K/ps, with its pressure corrected to DFT's, to 45% of their starting temperature, and then to 300 K in a few ps. VASP, in r²SCAN+rVV10 without spin, then relaxed each glass's atoms and volume at 0 K. Springs kept the hot anions from pairing. So fast a quench leaves more disorder than a real glass has, and the composition may really crystallise or unmix.", "cell": "Number 3 of 6. One cell's values scatter about the glass's.", "atoms_in_the_cell": {"Al": 6, "B": 5, "N": 21, "O": 38, "Si": 24, "Sr": 5}, "structure": {"method": "A learned potential's quench, last relaxed in r²SCAN+rVV10 by our DFT code.", "cubic_cell_side_angstrom": 11.108, "positions_angstrom": {"Al": [[1.38, 3.97, 9.36], [3.9, 5.06, 8.32], [5.59, 3.23, 6.71], [7.93, 5.11, 0.29], [5.13, 5.13, 3.34], [1.17, 7.93, 1.52]], "B": [[9.97, 2.97, 8.97], [0.1, 2.12, 10.81], [8.57, 9.52, 6.95], [10.33, 8.11, 7.87], [9.04, 4.27, 2.67]], "N": [[5.0, 7.71, 6.58], [2.37, 7.21, 2.7], [8.02, 8.13, 1.74], [8.81, 5.38, 1.82], [9.26, 9.06, 8.21], [4.73, 1.84, 7.5], [10.36, 6.84, 8.38], [10.79, 4.05, 8.56], [2.78, 3.61, 8.26], [4.49, 5.61, 1.7], [5.21, 4.96, 7.03], [6.41, 4.04, 0.22], [1.3, 2.83, 10.78], [4.1, 5.52, 10.1], [5.09, 8.2, 1.89], [1.11, 5.66, 10.01], [8.52, 4.29, 4.06], [3.98, 5.98, 4.59], [2.62, 7.57, 0.25], [9.86, 0.25, 2.04], [6.25, 9.25, 4.33]], "O": [[0.55, 0.75, 0.14], [10.84, 1.66, 4.08], [11.0, 0.03, 8.58], [4.47, 8.6, 9.1], [7.04, 2.17, 9.69], [3.66, 8.85, 4.19], [6.55, 6.48, 0.12], [9.01, 6.95, 3.96], [6.9, 2.82, 5.73], [7.31, 8.89, 6.86], [5.16, 10.39, 6.57], [1.19, 10.28, 5.36], [6.47, 8.97, 10.72], [4.55, 10.79, 2.68], [0.93, 9.72, 1.58], [1.79, 7.52, 5.36], [10.01, 2.39, 10.27], [9.07, 5.39, 10.12], [5.95, 3.58, 3.46], [4.51, 2.64, 10.1], [5.71, 1.33, 0.85], [7.21, 0.75, 7.45], [10.26, 9.7, 10.77], [6.46, 6.0, 4.7], [3.02, 1.1, 1.12], [9.11, 2.32, 8.12], [9.6, 3.11, 2.16], [2.76, 1.01, 9.43], [4.26, 10.28, 0.1], [5.57, 10.94, 9.13], [8.54, 5.94, 6.33], [2.61, 9.09, 7.27], [8.54, 0.08, 9.62], [2.98, 6.69, 8.25], [10.67, 7.4, 1.91], [8.1, 1.67, 3.65], [9.07, 10.25, 5.98], [0.03, 8.39, 6.78]], "Si": [[6.59, 7.99, 0.97], [2.13, 1.37, 10.88], [1.42, 8.93, 6.17], [4.97, 9.25, 3.28], [5.63, 0.4, 7.61], [3.65, 2.26, 8.75], [3.77, 8.07, 7.75], [9.67, 1.65, 2.97], [3.67, 7.15, 1.58], [7.33, 3.03, 4.2], [5.15, 6.16, 5.82], [7.99, 1.29, 8.76], [2.97, 7.32, 4.23], [10.78, 10.56, 0.93], [10.58, 5.59, 9.41], [9.87, 10.29, 9.28], [4.48, 0.33, 1.19], [5.95, 2.51, 10.82], [8.14, 5.82, 4.8], [5.24, 5.29, 0.23], [9.14, 6.99, 2.25], [2.6, 6.43, 10.16], [5.94, 9.09, 5.94], [5.2, 9.68, 10.04]], "Sr": [[10.69, 0.85, 6.39], [1.65, 0.19, 3.34], [8.53, 9.8, 3.64], [7.74, 6.95, 8.46], [10.99, 5.81, 6.25]]}}, "density": {"method": "The volume that VASP's r²SCAN+rVV10 gave after the learned potential's quench.", "known_error": "It was 4% from the measured density (root mean square) in 45 oxide glasses and dense films.", "g_per_cm3": 2.7}, "thermal_conductivity": {"method": "Calculated by the harmonic theory of Allen and Feldman, in r²SCAN+rVV10 without spin, by our plane-wave PAW DFT code. That relaxed the cell's atoms again at its volume, to 0.003 eV/Å, and found its force constants by perturbation theory, at 500 eV and Γ. They were interpolated to 4×4×4 wavevectors, with the long-ranged forces of the Born charges. A mode's diffusivity sums its couplings to the others by the heat flux, and we gave that sum's delta function a Gaussian's standard deviation of 1.6 meV, which is four spacings of the lower half of the modes. The modes have Bose–Einstein statistics, and the structure is frozen at every temperature. Anharmonicity, the long free paths of sound waves, any electrons' heat and a film's interfaces are left out.", "known_error": "It usually reads low, and it failed its check on films. For about 55 bulk oxide glasses at room temperature, it gave a median 0.8 of the measured value, and 0.65 to 1.1 for eight in ten. About a quarter of those were measured as diffusivities, which we multiplied by our own heat capacities. For 19 oxide and nitride films the median was 0.8 too, but that range was 0.5 to 1.6, and it predicted the changes between one laboratory's films no better than assuming none. In–Zn and In–Ga–Zn oxides read 0.45 to 0.75, and no oxide of Hf or Zr could be checked. Other temperatures are nearly unchecked, and the cold values can be much lower still, as Si₃N₄'s was at 100 K.", "at_300_k_w_per_m_k": 0.823, "along_x_y_and_z_at_300_k_w_per_m_k": [0.871, 0.814, 0.784], "by_temperature_w_per_m_k": {"100 K": 0.364, "150 K": 0.535, "200 K": 0.661, "250 K": 0.753, "300 K": 0.823, "400 K": 0.918, "500 K": 0.977, "600 K": 1.01}}, "dielectric_response": {"method": "Perturbation theory in r²SCAN+rVV10 by our DFT code, on a shifted 2×2×2 mesh, with the ions' part from the harmonic modes at Γ. One soft mode can dominate that part in a cell.", "known_error": "These weren't themselves checked against measurements. In 356 oxide cells both constants were a median 2% above those of a method in VASP, whose static constant erred by about 25% against measured oxides. That one was 1.6 to 1.8 times too high for five of nine films with much La or Zr, and only 0.4 to 0.6 of the four highest measured constants, those of Nb₂O₅, SrTa₂O₆, LaLuO₃ and a bismuth borate.", "electronic_dielectric_constant": 2.77, "static_dielectric_constant": 6.37, "mean_born_charges_e": {"Al": 2.49, "B": 2.04, "N": -2.1, "O": -1.79, "Si": 3.13, "Sr": 2.41}}, "run_times": ["r²SCAN+rVV10 relaxation, perturbation theory with a field and Allen–Feldman sums in our DFT code (99 atoms): 583 s on 16 vCPUs (Intel Xeon)."]}